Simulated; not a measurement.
{"formula": "HgCdTeSe", "space_group": "R3m", "property": "surface energy and work function", "of": {"face": "(1 0 -1 1)", "terminations": ["Te, with Cd at 0.49 Å beneath it as cut", "Hg, with Se at 0.46 Å beneath it as cut"]}, "method": {"name": "r²SCAN+rVV10 on a slab", "program": "dft", "known_error": "In our r²SCAN tests, work functions were 0.2 eV too low on average and up to 0.7 (37 faces of 16 crystals), and five elements' mean surface energies within 21% of measurement; compounds' are untested."}, "notes": ["The surface stress is rough: in our test on one face of a metal, it went from 0.8 to 1.9 N/m with the mesh and the thickness.", "The cut breaks 6.0 Hg–Te (2.79 Å) and 3.0 Cd–Se (2.69 Å) bonds per nm², for the two new faces together.", "The slab's two sides differ, so its energy and stress are their means, and any pair of numbers is in the order of the terminations.", "The slab is bare and stoichiometric. A learned potential (PET-OMat) chose its cut and starting positions, from which r²SCAN+rVV10 relaxed it, with its middle held. A reconstruction may have been missed, and no other thickness was tried.", "The values leave out spin–orbit coupling."], "caution": "Some of these results are doubtful; see the notes after them.", "values": {"mean_surface_energy_J_per_m2": 0.59, "work_function_eV": [5.02, 3.53], "mean_tensile_surface_stress_averaged_over_directions_N_per_m": 0.0, "outer_atoms_move_out_from_slab_middle_A": [{"Te": 0.36}, {"Hg": -0.78}]}, "structure": {"cell": {"a": 4.474, "c": 21.856}, "sites": [["Hg", "3a", 0, 0, 0], ["Cd", "3a", 0, 0, 0.4892], ["Te", "3a", 0, 0, 0.6189], ["Se", "3a", 0, 0, 0.122]], "relaxed_in": "r²SCAN+rVV10", "starting_structure": "a calculated one from the Alexandria database", "slab": {"atoms": 16, "thickness_A": 15.3, "surface_cell": {"a": 4.47, "b": 7.73, "gamma": 106.8}}}, "ground_state": {"method": "r²SCAN+rVV10", "program": "dft", "energy_above_hull_meV_per_atom": 41, "magnetic_order": "none"}, "notes_on_the_results": {"notes": ["Another cut of this face, which the learned potential puts about as low or lower, wasn't calculated to the end or failed a check.", "The remaining notes are on the crystal's structure and ground state.", "The ground state's bands, in r²SCAN+rVV10, touch or overlap only slightly, and that functional can close a real gap."]}, "run_times": {"this_property": ["The learned potential PET-OMat, first guess at the structure, which DFT may not use (4 atoms): 8 s on 4 vCPUs (Intel Xeon).", "The learned potential PET-OMat, screening and relaxations of candidate slabs, 3 runs (at most 112 atoms): from 29 s (1 face) to 3.5 min (12 faces) on 16 vCPUs (AMD EPYC), summing to 4.6 min.", "r²SCAN+rVV10 relaxation in a fixed cell, 5 runs (cell with vacuum): from 21 s (8 atoms, 81 k-points, 8 steps) to 2.1 min (32 atoms, 25 k-points, 6 steps) on 16 vCPUs (AMD EPYC), summing to 6.7 min.", "r²SCAN+rVV10 single point, 6 runs: from 44 s (16 atoms, 91 k-points, cell with vacuum) to 1.8 min (32 atoms, 49 k-points, cell with vacuum) on 16 vCPUs (AMD EPYC), summing to 7.0 min.", "r²SCAN+rVV10 single point, 4 runs: from 26 s (8 atoms, 169 k-points, cell with vacuum) to 2.1 min (4 atoms, 1,547 k-points) on 4 vCPUs (AMD EPYC), summing to 5.7 min.", "r²SCAN+rVV10 single point with band energies (28 atoms, 49 k-points, bands at 20 k-points, cell with vacuum): 2.0 min on 16 vCPUs (AMD EPYC).", "Together these used 5.8 vCPU-hours.", "These runs were for 5 cuts of its faces together."]}}